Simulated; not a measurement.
{"material": "amorphous Ti₀.₉Sc₀.₁O₁.₉₅ on Ge", "family": "amorphous insulators on silicon, germanium and other cubic channels", "design": {"channel": "Ge", "host": "Ti", "guest": "Sc", "share": 0.1, "nitrogen": 0}, "what": "one periodic stack of amorphous Ti₀.₉Sc₀.₁O₁.₉₅ and Ge(001), with two interfaces", "formula": "Sc4Ti39Ge88O100", "method": "A stack is periodic, with two abrupt interfaces on Ge(001), and has no native oxide, interlayer, hydrogen or fixed charge. The insulator has just enough extra anions to take the electrons of the faces' cut bonds. The insulator was melted and quenched between the faces by the learned potential PET-MAD, with every mass set to 25 u, under restraints that keep the channel whole, its back bonds free of anions, the anions apart and the film unpolarised. Then r²SCAN relaxed it for up to about eight steps at one k-point, with the channel's inner planes held, and lined up the two sides by the potentials at their atoms. The insulator's edges are medians over 6 cells of the glass alone, which PET-MAD quenched and r²SCAN relaxed. They are from PBE0 with 1/ε∞ of exact exchange, in one snapshot of PET-MAD's zero-point and 300 K vibrations. The channel's edges are HSE06's at r²SCAN's lattice, with the valence edge raised as spin–orbit coupling raises r²SCAN's. The code is our DFT code, but for the channel's lattice and spin–orbit shift and the glass's ε∞, which are VASP's.", "check_against_measurements": {"summary": "This method failed its check, against internal photoemission from one group on 12 channels and photoemission from seven groups on silicon. Between channels, a change in the insulator's conduction edge over the channel's valence edge was 0.68 eV off (root mean square), where 0.5 was allowed and predicting no change gives 0.70. A change of insulator was 0.69 eV off for electrons, against 0.64, and 0.87 for holes, against 0.92. Without silica, both were about twice as far off as predicting no change. Against internal photoemission, the conduction edges of insulators other than silica lay 0.5 eV too low on silicon, on average, and 0.5 eV too high on germanium. Barriers for holes were 0.7 eV too high on average, and Al₂O₃'s and HfO₂'s on silicon 0.9 to 2.3 eV too high. Nine of the alloy channels weren't compared, SiGe among them. The channel's gap, which the barrier for electrons subtracts, is unchecked, as are the density, the permittivity and the bonds.", "properties": {}}, "caveats": ["The potential feels no long-range field, and it sets where the ions near the interface end up, and so the interface's dipole. Melting eight pairs again in r²SCAN moved their mean barriers by up to 0.7 eV, and the standard errors leave that out.", "A stack has a gap if r²SCAN gives it over 0.3 eV at its one k-point. The others are averaged in, and the mean is unsound if they are the majority.", "By our own rule, a cell is partly crystallised if its cations' strongest Bragg peak is over half a perfect crystal's. Glassy ones have 0.15 to 0.4 of it, and some lie between.", "The hybrid's gaps of these glasses can miss those of real films by about 2 eV either way. Silica's is 9.9 eV against a measured 8.9 (Afanas'ev and Stesmans, 2000)."], "this_stack": {"electron_barrier_ev": 1.597, "hole_barrier_ev": 2.554, "r2scan_gap_at_one_k_point_ev": 0.86}, "mean_of_all_stacks": {"electron_barrier_ev": 1.274, "hole_barrier_ev": 2.876, "percent_with_a_gap": 90.0}, "partly_crystallised": false, "strongest_bragg_peak_of_the_cations": 0.203, "mean_atom_of_the_channel_faces": {"bonds_to_insulator_anions": 2.0, "bonds_to_insulator_cations": 0.0, "bonds_along_the_face": 0.0, "share_with_under_four_bonds": 0.0}, "largest_force_left_ev_angstrom": 0.286, "quench_ps": 14.7, "structure_from_learned_potential": {"lattice_angstrom": [[11.361, 0.0, 0.0], [0.0, 11.361, 0.0], [0.0, 0.0, 31.374]], "sites_fractional": [["Ge", 0.9663, 0.9638, 0.4611], ["Ge", 0.2683, 0.2554, 0.4588], ["Ge", 0.0049, 0.535, 0.4553], ["Ge", 0.2228, 0.7221, 0.4437], ["Ge", 0.5191, 0.0177, 0.4488], ["Ge", 0.7235, 0.2352, 0.4546], ["Ge", 0.4706, 0.4792, 0.4532], ["Ge", 0.753, 0.7522, 0.4591], ["Ge", 0.1161, 0.3721, 0.416], ["Ge", 0.3709, 0.1237, 0.4073], ["Ge", 0.1113, 0.8759, 0.4087], ["Ge", 0.3659, 0.611, 0.4036], ["Ge", 0.6203, 0.3761, 0.4088], ["Ge", 0.8713, 0.1185, 0.4138], ["Ge", 0.6254, 0.8674, 0.4092], ["Ge", 0.867, 0.6293, 0.4068], ["Ge", 0.9974, 0.2454, 0.3671], ["Ge", 0.2442, 0.9977, 0.3638], ["Ge", 0.9946, 0.7505, 0.3616], ["Ge", 0.2385, 0.4869, 0.3623], ["Ge", 0.4976, 0.2502, 0.3626], ["Ge", 0.7497, 0.9971, 0.3641], ["Ge", 0.4974, 0.7452, 0.3636], ["Ge", 0.7464, 0.4988, 0.3633], ["Ge", 0.125, 0.125, 0.3168], ["Ge", 0.375, 0.375, 0.3168], ["Ge", 0.125, 0.625, 0.3168], ["Ge", 0.375, 0.875, 0.3168], ["Ge", 0.625, 0.125, 0.3168], ["Ge", 0.875, 0.375, 0.3168], ["Ge", 0.625, 0.625, 0.3168], ["Ge", 0.875, 0.875, 0.3168], ["Ge", 0.0, 0.0, 0.2716], ["Ge", 0.25, 0.25, 0.2716], ["Ge", 0.0, 0.5, 0.2716], ["Ge", 0.25, 0.75, 0.2716], ["Ge", 0.5, 0.0, 0.2716], ["Ge", 0.75, 0.25, 0.2716], ["Ge", 0.5, 0.5, 0.2716], ["Ge", 0.75, 0.75, 0.2716], ["Ge", 0.125, 0.375, 0.2263], ["Ge", 0.375, 0.125, 0.2263], ["Ge", 0.125, 0.875, 0.2263], ["Ge", 0.375, 0.625, 0.2263], ["Ge", 0.625, 0.375, 0.2263], ["Ge", 0.875, 0.125, 0.2263], ["Ge", 0.625, 0.875, 0.2263], ["Ge", 0.875, 0.625, 0.2263], ["Ge", 0.0, 0.25, 0.1811], ["Ge", 0.25, 0.0, 0.1811], ["Ge", 0.0, 0.75, 0.1811], ["Ge", 0.25, 0.5, 0.1811], ["Ge", 0.5, 0.25, 0.1811], ["Ge", 0.75, 0.0, 0.1811], ["Ge", 0.5, 0.75, 0.1811], ["Ge", 0.75, 0.5, 0.1811], ["Ge", 0.125, 0.125, 0.1358], ["Ge", 0.375, 0.375, 0.1358], ["Ge", 0.125, 0.625, 0.1358], ["Ge", 0.375, 0.875, 0.1358], ["Ge", 0.625, 0.125, 0.1358], ["Ge", 0.875, 0.375, 0.1358], ["Ge", 0.625, 0.625, 0.1358], ["Ge", 0.875, 0.875, 0.1358], ["Ge", 0.0012, 0.0008, 0.0904], ["Ge", 0.2524, 0.2562, 0.0888], ["Ge", 0.003, 0.4989, 0.0888], ["Ge", 0.2587, 0.7488, 0.0894], ["Ge", 0.5, 0.9993, 0.0896], ["Ge", 0.7524, 0.2535, 0.0891], ["Ge", 0.5007, 0.4971, 0.09], ["Ge", 0.7543, 0.7512, 0.0895], ["Ge", 0.135, 0.386, 0.0411], ["Ge", 0.3852, 0.1353, 0.0452], ["Ge", 0.1416, 0.8882, 0.0476], ["Ge", 0.3898, 0.6263, 0.0428], ["Ge", 0.6284, 0.3813, 0.0435], ["Ge", 0.8867, 0.1343, 0.0449], ["Ge", 0.6325, 0.8807, 0.0445], ["Ge", 0.889, 0.6342, 0.044], ["Ge", 0.0294, 0.239, 0.9979], ["Ge", 0.2407, 0.0348, 0.0013], ["Ge", 0.0437, 0.7466, 0.003], ["Ge", 0.2471, 0.5316, 0.9946], ["Ge", 0.5347, 0.2278, 0.9984], ["Ge", 0.7487, 0.0216, 0.0019], ["Ge", 0.5343, 0.7362, 0.9981], ["Ge", 0.7394, 0.5298, 0.0024], ["Ti", 0.5426, 0.8846, 0.7687], ["O", 0.8262, 0.1906, 0.5785], ["O", 0.7913, 0.8282, 0.7829], ["O", 0.6354, 0.1763, 0.8703], ["O", 0.7491, 0.9511, 0.5553], ["Ti", 0.9116, 0.8982, 0.915], ["O", 0.4149, 0.5836, 0.6476], ["O", 0.9053, 0.7421, 0.5738], ["O", 0.7939, 0.9254, 0.8695], ["O", 0.6718, 0.9735, 0.6481], ["O", 0.4227, 0.9782, 0.7521], ["Ti", 0.8231, 0.7655, 0.8367], ["Ti", 0.2527, 0.9985, 0.6704], ["O", 0.5666, 0.1588, 0.7036], ["O", 0.7921, 0.1568, 0.7477], ["O", 0.2031, 0.0212, 0.6186], ["O", 0.8949, 0.6251, 0.8154], ["O", 0.9721, 0.5653, 0.9561], ["Ti", 0.8908, 0.2433, 0.7826], ["O", 0.6182, 0.1258, 0.4663], ["Ti", 0.4934, 0.2244, 0.8913], ["O", 0.1663, 0.7081, 0.8601], ["O", 0.3763, 0.1271, 0.8733], ["O", 0.6675, 0.354, 0.6279], ["O", 0.9926, 0.8474, 0.8177], ["O", 0.8149, 0.4132, 0.6969], ["O", 0.2392, 0.7658, 0.7878], ["Ti", 0.9301, 0.4426, 0.9267], ["O", 0.7439, 0.2922, 0.5052], ["O", 0.8791, 0.5633, 0.6276], ["Sc", 0.5044, 0.2061, 0.6386], ["O", 0.695, 0.7016, 0.5076], ["O", 0.0209, 0.8158, 0.9534], ["O", 0.3644, 0.1852, 0.5855], ["Ti", 0.3835, 0.3112, 0.5441], ["O", 0.7805, 0.7576, 0.6648], ["O", 0.8019, 0.4311, 0.5703], ["O", 0.9179, 0.1394, 0.8273], ["O", 0.0336, 0.7468, 0.7436], ["O", 0.1651, 0.6617, 0.979], ["O", 0.0177, 0.9887, 0.8895], ["Ti", 0.4034, 0.4866, 0.9012], ["O", 0.9081, 0.5405, 0.499], ["O", 0.1268, 0.9323, 0.7036], ["O", 0.2856, 0.4086, 0.5665], ["Ti", 0.5663, 0.6498, 0.54], ["Sc", 0.1273, 0.3801, 0.5971], ["O", 0.0542, 0.7335, 0.6563], ["Ti", 0.7459, 0.0683, 0.7034], ["O", 0.0259, 0.2402, 0.7523], ["O", 0.2068, 0.3185, 0.8337], ["O", 0.5598, 0.369, 0.7415], ["Ti", 0.805, 0.4891, 0.8208], ["O", 0.8286, 0.476, 0.8802], ["Ti", 0.5538, 0.4854, 0.6363], ["O", 0.0091, 0.0115, 0.7679], ["O", 0.9725, 0.3007, 0.9511], ["Ti", 0.374, 0.8719, 0.524], ["O", 0.5385, 0.3408, 0.5536], ["O", 0.4381, 0.3685, 0.6514], ["Ti", 0.9063, 0.7172, 0.634], ["O", 0.7701, 0.4591, 0.954], ["Ti", 0.925, 0.8739, 0.7541], ["O", 0.4306, 0.3541, 0.8664], ["Ti", 0.0835, 0.1074, 0.7257], ["O", 0.4749, 0.2581, 0.9482], ["O", 0.8627, 0.9523, 0.7093], ["Ti", 0.6576, 0.016, 0.8638], ["O", 0.6571, 0.6509, 0.9778], ["O", 0.0967, 0.2001, 0.5833], ["O", 0.2581, 0.9654, 0.543], ["O", 0.2869, 0.4856, 0.9432], ["O", 0.2622, 0.2035, 0.512], ["Sc", 0.6841, 0.5621, 0.904], ["O", 0.9601, 0.3287, 0.6292], ["Ti", 0.0918, 0.433, 0.8335], ["Ti", 0.3089, 0.4797, 0.6781], ["O", 0.5961, 0.9744, 0.8141], ["O", 0.5986, 0.5734, 0.5884], ["O", 0.4642, 0.7817, 0.9511], ["Ti", 0.7384, 0.0581, 0.602], ["O", 0.8183, 0.9608, 0.9576], ["O", 0.947, 0.38, 0.8202], ["Ti", 0.097, 0.7106, 0.8033], ["O", 0.687, 0.5807, 0.7731], ["O", 0.5338, 0.5038, 0.9282], ["Ti", 0.4251, 0.1197, 0.7268], ["O", 0.1748, 0.075, 0.823], ["Ti", 0.288, 0.1829, 0.8285], ["O", 0.4754, 0.9707, 0.4991], ["Ti", 0.6412, 0.8339, 0.6767], ["O", 0.3003, 0.8405, 0.672], ["Ti", 0.8982, 0.9084, 0.5535], ["O", 0.3832, 0.3601, 0.4767], ["O", 0.5231, 0.7597, 0.7206], ["O", 0.6447, 0.1254, 0.9825], ["O", 0.2436, 0.1201, 0.7199], ["Ti", 0.3287, 0.7423, 0.8377], ["O", 0.1235, 0.5502, 0.7976], ["O", 0.9136, 0.7438, 0.8902], ["Ti", 0.4245, 0.3808, 0.7696], ["O", 0.1325, 0.1314, 0.9802], ["Sc", 0.066, 0.6661, 0.912], ["O", 0.3927, 0.2133, 0.7818], ["O", 0.3186, 0.3994, 0.7292], ["O", 0.2652, 0.6394, 0.7018], ["O", 0.463, 0.7643, 0.5529], ["Ti", 0.7023, 0.2972, 0.562], ["O", 0.4453, 0.5263, 0.7915], ["O", 0.184, 0.4346, 0.6524], ["O", 0.5238, 0.7892, 0.6418], ["O", 0.1233, 0.6286, 0.4714], ["O", 0.3167, 0.9835, 0.9566], ["O", 0.063, 0.4897, 0.8875], ["Ti", 0.9632, 0.1616, 0.6214], ["O", 0.637, 0.4911, 0.8456], ["O", 0.7746, 0.3746, 0.7786], ["O", 0.8659, 0.8484, 0.4795], ["Ti", 0.8253, 0.4089, 0.64], ["O", 0.3956, 0.0818, 0.6671], ["O", 0.0405, 0.1316, 0.6707], ["O", 0.6849, 0.7008, 0.8564], ["O", 0.6129, 0.1504, 0.5906], ["Ti", 0.0245, 0.0197, 0.8309], ["Ti", 0.5686, 0.6098, 0.8126], ["O", 0.3447, 0.8667, 0.8719], ["O", 0.9281, 0.9939, 0.6008], ["O", 0.645, 0.9375, 0.7265], ["Ti", 0.2301, 0.1056, 0.5695], ["Ti", 0.1513, 0.7662, 0.6994], ["O", 0.9989, 0.9928, 0.5147], ["Ti", 0.6901, 0.4574, 0.7317], ["O", 0.3096, 0.7877, 0.4824], ["O", 0.5565, 0.9768, 0.9067], ["Ti", 0.4156, 0.7257, 0.6784], ["O", 0.3965, 0.6151, 0.8661], ["O", 0.8106, 0.141, 0.655], ["O", 0.0442, 0.5072, 0.567], ["Ti", 0.9037, 0.5547, 0.5577], ["Ti", 0.4172, 0.9105, 0.9203], ["O", 0.4998, 0.5538, 0.5003], ["O", 0.4853, 0.76, 0.8063], ["O", 0.6268, 0.5365, 0.6828]]}, "structure_after_r2scan": {"lattice_angstrom": [[11.361, 0.0, 0.0], [0.0, 11.361, 0.0], [0.0, 0.0, 31.374]], "sites_fractional": [["Ge", 0.9686, 0.9681, 0.4597], ["Ge", 0.2674, 0.2635, 0.4554], ["Ge", 0.9952, 0.5255, 0.4505], ["Ge", 0.2156, 0.7172, 0.4486], ["Ge", 0.5156, 0.0104, 0.4401], ["Ge", 0.7071, 0.2216, 0.4559], ["Ge", 0.4726, 0.4831, 0.452], ["Ge", 0.7553, 0.7601, 0.4546], ["Ge", 0.1147, 0.3716, 0.4132], ["Ge", 0.3661, 0.1263, 0.4059], ["Ge", 0.1142, 0.8738, 0.4103], ["Ge", 0.3649, 0.6185, 0.4059], ["Ge", 0.62, 0.3734, 0.4098], ["Ge", 0.8667, 0.1199, 0.4147], ["Ge", 0.632, 0.8704, 0.403], ["Ge", 0.8646, 0.6302, 0.4046], ["Ge", 0.9952, 0.2437, 0.3658], ["Ge", 0.2425, 0.9962, 0.3629], ["Ge", 0.9965, 0.7516, 0.3613], ["Ge", 0.2412, 0.4915, 0.3623], ["Ge", 0.497, 0.2508, 0.362], ["Ge", 0.7552, 0.0007, 0.3615], ["Ge", 0.4972, 0.7453, 0.3621], ["Ge", 0.7447, 0.4966, 0.3623], ["Ge", 0.125, 0.125, 0.3168], ["Ge", 0.375, 0.375, 0.3168], ["Ge", 0.125, 0.625, 0.3168], ["Ge", 0.375, 0.875, 0.3168], ["Ge", 0.625, 0.125, 0.3168], ["Ge", 0.875, 0.375, 0.3168], ["Ge", 0.625, 0.625, 0.3168], ["Ge", 0.875, 0.875, 0.3168], ["Ge", 0.0, 0.0, 0.2716], ["Ge", 0.25, 0.25, 0.2716], ["Ge", 0.0, 0.5, 0.2716], ["Ge", 0.25, 0.75, 0.2716], ["Ge", 0.5, 0.0, 0.2716], ["Ge", 0.75, 0.25, 0.2716], ["Ge", 0.5, 0.5, 0.2716], ["Ge", 0.75, 0.75, 0.2716], ["Ge", 0.125, 0.375, 0.2263], ["Ge", 0.375, 0.125, 0.2263], ["Ge", 0.125, 0.875, 0.2263], ["Ge", 0.375, 0.625, 0.2263], ["Ge", 0.625, 0.375, 0.2263], ["Ge", 0.875, 0.125, 0.2263], ["Ge", 0.625, 0.875, 0.2263], ["Ge", 0.875, 0.625, 0.2263], ["Ge", 0.0, 0.25, 0.1811], ["Ge", 0.25, 0.0, 0.1811], ["Ge", 0.0, 0.75, 0.1811], ["Ge", 0.25, 0.5, 0.1811], ["Ge", 0.5, 0.25, 0.1811], ["Ge", 0.75, 0.0, 0.1811], ["Ge", 0.5, 0.75, 0.1811], ["Ge", 0.75, 0.5, 0.1811], ["Ge", 0.125, 0.125, 0.1358], ["Ge", 0.375, 0.375, 0.1358], ["Ge", 0.125, 0.625, 0.1358], ["Ge", 0.375, 0.875, 0.1358], ["Ge", 0.625, 0.125, 0.1358], ["Ge", 0.875, 0.375, 0.1358], ["Ge", 0.625, 0.625, 0.1358], ["Ge", 0.875, 0.875, 0.1358], ["Ge", 0.0017, 0.9993, 0.091], ["Ge", 0.2529, 0.2548, 0.089], ["Ge", 0.0033, 0.4972, 0.0897], ["Ge", 0.2583, 0.7481, 0.0897], ["Ge", 0.4993, 0.9989, 0.0906], ["Ge", 0.7515, 0.2519, 0.089], ["Ge", 0.501, 0.4952, 0.0899], ["Ge", 0.7559, 0.7484, 0.0903], ["Ge", 0.1323, 0.3823, 0.0412], ["Ge", 0.3836, 0.1313, 0.045], ["Ge", 0.138, 0.8837, 0.0472], ["Ge", 0.3879, 0.6245, 0.0428], ["Ge", 0.6237, 0.3743, 0.0419], ["Ge", 0.884, 0.1287, 0.0453], ["Ge", 0.6303, 0.877, 0.0469], ["Ge", 0.8878, 0.6284, 0.0441], ["Ge", 0.0281, 0.2316, 0.9994], ["Ge", 0.2398, 0.0289, 0.0017], ["Ge", 0.0401, 0.7404, 0.0035], ["Ge", 0.2443, 0.5279, 0.9959], ["Ge", 0.5289, 0.2192, 0.9951], ["Ge", 0.7432, 0.015, 0.0041], ["Ge", 0.5364, 0.7335, 1.0], ["Ge", 0.7378, 0.5241, 0.0035], ["Ti", 0.5309, 0.8735, 0.7653], ["O", 0.8237, 0.1908, 0.5803], ["O", 0.7884, 0.8158, 0.7832], ["O", 0.6236, 0.1754, 0.8616], ["O", 0.7462, 0.9578, 0.5555], ["Ti", 0.8925, 0.8814, 0.9168], ["O", 0.4124, 0.5887, 0.6417], ["O", 0.9015, 0.7448, 0.5702], ["O", 0.779, 0.9121, 0.8698], ["O", 0.674, 0.9741, 0.6496], ["O", 0.411, 0.9673, 0.7496], ["Ti", 0.8095, 0.7519, 0.8379], ["Ti", 0.2103, 0.9961, 0.6566], ["O", 0.5207, 0.1495, 0.6962], ["O", 0.7561, 0.142, 0.7473], ["O", 0.1933, 0.9953, 0.6006], ["O", 0.8733, 0.6076, 0.8163], ["O", 0.978, 0.548, 0.9563], ["Ti", 0.8611, 0.228, 0.7794], ["O", 0.599, 0.114, 0.4693], ["Ti", 0.4787, 0.2075, 0.8855], ["O", 0.1673, 0.6967, 0.8618], ["O", 0.3618, 0.1289, 0.8573], ["O", 0.6752, 0.3649, 0.626], ["O", 0.9856, 0.8321, 0.8201], ["O", 0.8189, 0.4265, 0.6946], ["O", 0.2404, 0.7586, 0.7898], ["Ti", 0.9282, 0.4269, 0.9271], ["O", 0.7279, 0.2788, 0.5066], ["O", 0.8831, 0.5643, 0.6236], ["Sc", 0.4702, 0.2018, 0.6367], ["O", 0.698, 0.7033, 0.5026], ["O", 0.0093, 0.8002, 0.9531], ["O", 0.3511, 0.1895, 0.5823], ["Ti", 0.38, 0.3195, 0.5415], ["O", 0.7687, 0.755, 0.6591], ["O", 0.8076, 0.4251, 0.5675], ["O", 0.8802, 0.1219, 0.8254], ["O", 0.0359, 0.7408, 0.7446], ["O", 0.1625, 0.6576, 0.9803], ["O", 0.9934, 0.9792, 0.8934], ["Ti", 0.4036, 0.4806, 0.9037], ["O", 0.8999, 0.5255, 0.4948], ["O", 0.132, 0.9306, 0.7066], ["O", 0.2846, 0.4172, 0.5638], ["Ti", 0.5731, 0.6555, 0.5367], ["Sc", 0.1247, 0.3771, 0.5924], ["O", 0.0409, 0.7422, 0.6555], ["Ti", 0.7549, 0.0453, 0.7019], ["O", 0.9852, 0.2172, 0.7444], ["O", 0.2062, 0.3174, 0.8234], ["O", 0.5629, 0.3692, 0.7313], ["Ti", 0.7999, 0.468, 0.8215], ["O", 0.8242, 0.4515, 0.8809], ["Ti", 0.5552, 0.4892, 0.6314], ["O", 0.0072, 0.9969, 0.7719], ["O", 0.9677, 0.2859, 0.952], ["Ti", 0.3744, 0.8598, 0.5185], ["O", 0.5324, 0.3441, 0.5565], ["O", 0.4356, 0.3733, 0.6461], ["Ti", 0.8984, 0.7194, 0.6296], ["O", 0.7709, 0.4563, 0.9548], ["Ti", 0.9249, 0.859, 0.7576], ["O", 0.428, 0.3517, 0.8703], ["Ti", 0.0768, 0.0902, 0.7293], ["O", 0.4669, 0.2333, 0.9443], ["O", 0.8751, 0.9437, 0.7103], ["Ti", 0.6508, 0.0157, 0.8586], ["O", 0.658, 0.6476, 0.9808], ["O", 0.0921, 0.1981, 0.5805], ["O", 0.296, 0.9947, 0.5271], ["O", 0.2841, 0.4813, 0.9446], ["O", 0.247, 0.221, 0.5091], ["Sc", 0.6832, 0.5477, 0.9029], ["O", 0.9645, 0.3217, 0.6299], ["Ti", 0.0824, 0.4213, 0.8309], ["Ti", 0.3073, 0.4814, 0.6722], ["O", 0.5894, 0.9618, 0.8108], ["O", 0.6082, 0.5803, 0.5854], ["O", 0.4776, 0.7864, 0.9517], ["Ti", 0.7371, 0.0614, 0.6026], ["O", 0.8025, 0.9416, 0.9601], ["O", 0.941, 0.3583, 0.8179], ["Ti", 0.0994, 0.7059, 0.805], ["O", 0.6679, 0.5833, 0.769], ["O", 0.5346, 0.4985, 0.9308], ["Ti", 0.3955, 0.1133, 0.7273], ["O", 0.1366, 0.0836, 0.8333], ["Ti", 0.26, 0.1719, 0.8141], ["O", 0.4664, 0.8985, 0.4746], ["Ti", 0.6295, 0.8288, 0.6736], ["O", 0.2774, 0.8398, 0.6621], ["Ti", 0.896, 0.9114, 0.5515], ["O", 0.3848, 0.3627, 0.4747], ["O", 0.5049, 0.7586, 0.714], ["O", 0.6422, 0.1177, 0.9827], ["O", 0.2183, 0.1295, 0.7518], ["Ti", 0.3288, 0.7327, 0.8401], ["O", 0.1077, 0.5456, 0.7976], ["O", 0.899, 0.726, 0.891], ["Ti", 0.4293, 0.3757, 0.7615], ["O", 0.1314, 0.1254, 0.9814], ["Sc", 0.0578, 0.6531, 0.9124], ["O", 0.4056, 0.2165, 0.7763], ["O", 0.3178, 0.4013, 0.7229], ["O", 0.2582, 0.6407, 0.6967], ["O", 0.4755, 0.7727, 0.551], ["Ti", 0.6979, 0.2967, 0.5638], ["O", 0.4391, 0.5075, 0.7927], ["O", 0.1816, 0.435, 0.6471], ["O", 0.5114, 0.8053, 0.6365], ["O", 0.1125, 0.6146, 0.468], ["O", 0.3133, 0.9787, 0.9559], ["O", 0.0562, 0.4755, 0.8854], ["Ti", 0.9688, 0.1576, 0.6218], ["O", 0.6384, 0.4799, 0.8439], ["O", 0.7648, 0.3699, 0.7746], ["O", 0.8643, 0.8565, 0.4773], ["Ti", 0.8311, 0.4118, 0.6384], ["O", 0.323, 0.1033, 0.6698], ["O", 0.0736, 0.1102, 0.6666], ["O", 0.671, 0.6907, 0.8572], ["O", 0.6083, 0.1551, 0.5955], ["Ti", 0.9965, 0.0139, 0.8351], ["Ti", 0.5601, 0.5991, 0.8118], ["O", 0.3475, 0.8577, 0.8734], ["O", 0.9308, 0.9909, 0.5991], ["O", 0.6436, 0.9231, 0.7252], ["Ti", 0.2261, 0.1075, 0.5597], ["Ti", 0.1457, 0.7632, 0.6972], ["O", 0.0021, 0.9948, 0.5138], ["Ti", 0.6867, 0.4665, 0.7271], ["O", 0.2684, 0.7583, 0.4985], ["O", 0.5411, 0.9961, 0.9018], ["Ti", 0.4005, 0.7331, 0.6699], ["O", 0.4041, 0.6079, 0.8665], ["O", 0.8258, 0.1299, 0.6563], ["O", 0.0431, 0.5051, 0.5622], ["Ti", 0.9017, 0.55, 0.5528], ["Ti", 0.4185, 0.9084, 0.9212], ["O", 0.4997, 0.5551, 0.5001], ["O", 0.4785, 0.7484, 0.8033], ["O", 0.6236, 0.5449, 0.6783]]}, "definitions": "The barrier for holes is the channel's valence edge less the insulator's, and that for electrons is the insulator's conduction edge less the channel's. By our own rule, the glass's valence edge passes over one filled level for every 20 anions, which in oxides usually puts it 0.2 to 0.7 eV under the highest, and with nitrogen can put it further. Its conduction edge passes over up to as many empty levels that are spread over fewer than ten atoms.", "run_times": ["r²SCAN and HSE06 on the channel's crystal in our DFT code (8 atoms): 44 s on 16 vCPUs (Intel Xeon).", "melt, quench and vibrations of the glass with PET-MAD, 6 runs (106 atoms): 1,578 to 1,669 s each on 4 vCPUs (AMD EPYC).", "r²SCAN relaxation of the glass in our DFT code, 6 runs (106 atoms): 140 to 824 s each on 16 vCPUs (AMD EPYC, Intel Xeon).", "levels of the glass in our DFT code, once with HSE06 and twice with dielectric-dependent PBE0, 6 runs (106 atoms): 296 to 1,146 s each on 16 vCPUs (AMD EPYC, Intel Xeon).", "melt and quench of the insulator on the channel with PET-MAD, 10 runs (231 atoms): 574 to 2,072 s each on 16 vCPUs (AMD EPYC, Intel Xeon).", "r²SCAN relaxation of the stack in our DFT code, 10 runs (231 atoms): 263 to 1,031 s each on 16 vCPUs (AMD EPYC, Intel Xeon)."]}